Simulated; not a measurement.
{"formula": "Sc3CrO6", "space_group": "R-3", "property": "relaxed structure and ground state", "method": {"name": "HSEsol", "program": "dft", "in_general": "The crystal is relaxed with density functional theory in a plane-wave PAW code, using HSEsol, a hybrid of PBEsol with a quarter of exact exchange at short range, with spin. DFT starts from a learned potential's guess (PET-MAD or PET-OMat) where that lies near the starting structure, and from the starting structure too where the guess goes far. A few collinear magnetic orders are tried wherever a moment survives, and the relaxation keeps the starting symmetry unless such an order lowers it. All this is at 0 K, for perfectly ordered crystals, without zero-point energy, spin–orbit coupling, a Hubbard U or long-range dispersion forces. Here r²SCAN relaxes each crystal first and searches its magnetic orders. HSEsol then relaxes it again on a coarser k-mesh, and its energy is corrected to the usual mesh by the change that r²SCAN shows between the two. In HSE06, where we tested it, that leaves an error of about 2 meV per atom in an insulator, and up to 20 in a metal. Where both functionals give a crystal no moments and a gap of over 0.15 eV, and r²SCAN shows that the coarser mesh displaces its structure, that is corrected in the same way.", "caveats": ["HSEsol keeps HSE06's screening length, which HSE06's authors chose partly by its agreement with 13 solids' measured band gaps, and this crystal may have been among them."]}, "values": {"volume_Å3_per_atom": 11.04, "density_g_per_cm3": 4.25, "formation_energy_eV_per_atom": -3.5, "band_gap_eV": 4.87, "least_direct_gap_eV": 4.9, "magnetic_order": "antiferromagnetic", "net_spin_moment_μB_per_formula_unit": 0.0, "largest_atomic_spin_moment_μB": 2.45}, "structure": {"cell": {"a": 8.69, "c": 10.131}, "sites": [["Sc", "18f", 0.0428, 0.2674, 0.2049], ["Cr", "3a", 0, 0, 0], ["Cr", "3b", 0, 0, 0.5], ["O", "18f", 0.025, 0.2085, 0.4012], ["O", "18f", 0.0275, 0.1866, 0.8789]], "relaxed_in": "HSEsol", "starting_structure": "a calculated one from the Alexandria database", "before_relaxation": {"space_group": "R-3", "cell": {"a": 8.86, "c": 10.345}, "sites": [["Sc", "18f", 0.0423, 0.267, 0.2058], ["Cr", "3a", 0, 0, 0], ["Cr", "3b", 0, 0, 0.5], ["O", "18f", 0.025, 0.2104, 0.4011], ["O", "18f", 0.0273, 0.1868, 0.8772]]}}, "notes_on_the_results": {"notes": ["Relaxed Sc₃CrO₆: space group R-3, 20 atoms in the primitive cell, 11.04 Å³ per atom, 4.25 g/cm³", "Neighbours: Sc has 6 O at 2.04 to 2.15 Å. Cr1 has 6 O at 1.95 Å [CrO₆ octahedron, angles 85 to 95°]. Cr2 has 6 O at 1.98 Å [CrO₆ octahedron, angles 83 to 97°]. O1 has 1 Cr at 1.98 Å and 3 Sc (1 at 2.04 and 2 at 2.15 Å). O2 has 1 Cr at 1.95 Å and 3 Sc (1 at 2.07, 1 at 2.08 and 1 at 2.12 Å). The shortest Sc–Cr distance is 3.00 Å and Sc–Sc 3.20 Å.", "Formation energy: −3.500 eV per atom, from hcp Sc (space group P6_3/mmc, ferromagnetic in the lowest state that our search found in HSEsol, unlike the real metal), antiferromagnetic bcc Cr (space group Im-3m) and O₂ molecules.", "Magnetism: undecided, since HSEsol can't rank its best parallel and opposed orders. The results here are for the one that is antiferromagnetic, with no net moment. Spins are opposed in half of the Cr1–Cr2 pairs at 5.07 Å and in half at 5.29 Å. The spins form (001) layers 1.7 Å apart, two up and two down. The moments within atomic spheres, whose radii are about 0.4 of each atom's shortest bond and so grow with it, are Cr1 ±2.38, Cr2 ±2.45 μB. r²SCAN searched the magnetic orders from seven collinear starts, and its best with opposed spins was then relaxed in HSEsol, as were parallel spins. In HSEsol it lies 0.4 meV per Cr below them, which is too little to rank them. The order that can't be ranked against this one has a net moment. In r²SCAN itself, the best order with opposed spins lies 0.6 meV per Cr below parallel spins.", "r²SCAN had relaxed the crystal to 11.34 Å³ per atom.", "Band gap (HSEsol): 4.87 eV, indirect. The least direct gap is 4.90 eV. That is in the zone of the magnetic cell, which is twice as large as the crystal's primitive cell and folds its bands. On this structure r²SCAN's gap is 3.05 eV, and its least direct gap is 3.08 eV."]}, "run_times": {"this_calculation": ["The learned potential PET-OMat, first guess at the structure, which DFT may not use (20 atoms): 12 s on 4 vCPUs (AMD EPYC).", "r²SCAN single point, 7 runs: from 6 s (20 atoms, 16 k-points, spin-polarised) to 20 s (40 atoms, 16 k-points, spin-polarised, light settings) on 4 vCPUs (Intel Xeon), summing to 79 s.", "r²SCAN single point, 10 runs (spin-polarised): from 6 s (20 atoms, 196 k-points) to 33 s (40 atoms, 98 k-points) on 16 vCPUs, summing to 2.6 min.", "r²SCAN relaxation (20 atoms, 54 k-points, spin-polarised, 4 steps): 5 s on 16 vCPUs (AMD EPYC).", "HSEsol single point, 4 runs (spin-polarised): from 53 s (20 atoms, 16 k-points) to 2.8 min (40 atoms, 2×2×2 k-mesh) on 16 vCPUs (AMD EPYC), summing to 6.9 min.", "PBEsol+U single point, 2 runs (spin-polarised): 7 s (20 atoms, 3×3×3 k-mesh) and 16 s (40 atoms, 9 k-points) on 4 vCPUs (Intel Xeon).", "HSEsol relaxation, 2 runs (spin-polarised, 5 steps): 2.5 min (20 atoms, 16 k-points) and 7.5 min (40 atoms, 2×2×2 k-mesh) on 16 vCPUs (AMD EPYC).", "r²SCAN single point with band energies, 2 runs (40 atoms, 98 k-points, spin-polarised): 62 s (bands at 44 k-points) and 2.1 min (bands at 41 k-points) on 16 vCPUs.", "HSEsol single point with band energies (40 atoms, 16 k-points, bands at 2 k-points, spin-polarised): 3.5 min on 16 vCPUs (AMD EPYC).", "Together these used 7.1 vCPU-hours."]}}